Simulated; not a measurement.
{"formula": "CsNbB2O6", "space_group": "Pmn2_1", "property": "relaxed structure and ground state", "method": {"name": "r²SCAN+D4", "program": "dft", "in_general": "The crystal is relaxed with density functional theory in a plane-wave PAW code, using r²SCAN+D4, with spin. That is r²SCAN, a meta-GGA functional, with the D4 correction for dispersion forces. DFT starts from a learned potential's guess (PET-MAD or PET-OMat) where that lies near the starting structure, and from the starting structure too where the guess goes far. A few collinear magnetic orders are tried wherever a moment survives, and the relaxation keeps the starting symmetry unless such an order lowers it. All this is at 0 K, for perfectly ordered crystals, without zero-point energy, spin–orbit coupling or a Hubbard U. D4 adds an attraction between pairs of atoms, whose strength goes by their elements, their numbers of neighbours and their estimated charges, and a term for triples. For many elements the pairs' strength can change abruptly with the number of neighbours, which put steps of up to 40 meV per atom in the energies of their measured crystals as we scaled the cells. Such steps turned up with Be, Na, Mg, K, Ca, Cr, Mn, Fe, Co, Ni, Rb, Sr, Tc, Ru, Pd, In, Sn, Cs, Ba, Eu, Re, Os, Tl and Pb, though seldom with some of them. Smaller ones, of up to about 7 meV per atom, also turned up with some of the other elements, most often Mo and W."}, "notes": ["The dispersion term of r²SCAN+D4 can change abruptly with an atom's number of neighbours. As we scaled measured crystals' cells, this put steps of up to 5 meV per atom in the energies of some with Cs. We didn't check this crystal or its elements' references for such a step. One could make its cell and energy wrong."], "values": {"volume_Å3_per_atom": 14.63, "density_g_per_cm3": 3.9, "formation_energy_eV_per_atom": -2.734, "band_gap_eV": 3.78, "least_direct_gap_eV": 3.97, "magnetic_order": "none"}, "structure": {"cell": {"a": 7.567, "b": 3.976, "c": 9.727}, "sites": [["Cs", "2a", 0, 0.0358, 0], ["Nb", "2a", 0, 0.377, 0.3914], ["B", "4b", 0.1634, 0.5133, 0.6794], ["O", "2a", 0, 0.5409, 0.7452], ["O", "2a", 0, 0.9254, 0.3908], ["O", "4b", 0.177, 0.4316, 0.545], ["O", "4b", 0.191, 0.4238, 0.2562]], "relaxed_in": "r²SCAN+D4", "starting_structure": "a measured one from the Crystallography Open Database", "before_relaxation": {"space_group": "Pmn2_1", "cell": {"a": 7.527, "b": 3.988, "c": 9.717}, "sites": [["Cs", "2a", 0, 0.073, 0], ["Nb", "2a", 0, 0.3852, 0.3913], ["B", "4b", 0.1633, 0.509, 0.6784], ["O", "2a", 0, 0.535, 0.7453], ["O", "2a", 0, 0.94, 0.3904], ["O", "4b", 0.1782, 0.446, 0.5432], ["O", "4b", 0.1902, 0.437, 0.2677]]}}, "measured": ["Measured at an unlisted temperature: a = 7.527 Å, b = 3.988 Å and c = 9.717 Å (Akella and Keszler, Journal of Solid State Chemistry, 1995; COD 1510644). The relaxed volume is 0.3% larger. In the measured cell, the relaxed fractional coordinates put every atom within 0.15 Å of its measured place."], "notes_on_the_results": {"notes": ["Relaxed CsNbB₂O₆: space group Pmn2_1, 20 atoms in the primitive cell, 14.63 Å³ per atom, 3.90 g/cm³", "Neighbours: Cs has 8 O at 3.10 to 3.27 Å [5 more O at 3.77 to 3.83 Å]. Nb has 6 O at 1.80 to 2.18 Å [NbO₆ octahedron, uneven bonds, angles 83 to 96°]. B has 3 O (2 at 1.35 and 1 at 1.40 Å). O1 has 2 B at 1.40 Å (125° apart) and 2 Cs at 3.16 and 3.19 Å. O2 has 2 Nb at 1.80 and 2.18 Å (180° apart). O3 has 1 B at 1.35 Å, 1 Nb at 2.02 Å (B–O–Nb 134°) and 2 Cs at 3.10 and 3.26 Å. O4 has 1 B at 1.35 Å, 1 Nb at 1.96 Å (B–O–Nb 170°) and 1 Cs at 3.27 Å. The shortest Cs–B distance is 3.57 Å, Cs–Cs 3.98 Å and Nb–Nb 3.98 Å.", "DFT ends in this structure both from the starting structure and from a learned potential's guess.", "Formation energy: −2.734 eV per atom, from bcc Cs (space group Im-3m), bcc Nb (space group Im-3m), α-rhombohedral B (space group R-3m) and O₂ molecules.", "Magnetism: no moments survive from a start with parallel spins.", "Band gap (r²SCAN+D4): 3.78 eV, indirect, from the zone-boundary point k = (0, 0.5, 0) to Γ. The least direct gap is 3.97 eV, at Γ. Here k is in the reciprocal axes of the conventional cell."]}, "run_times": {"this_calculation": ["r²SCAN+D4 single point, 3 runs (20 atoms): from 38 s (144 k-points) to 43 s (36 k-points, spin-polarised) on 4 vCPUs, summing to 2.0 min.", "r²SCAN+D4 relaxation (20 atoms, 36 k-points, 7 steps): 12 s on 16 vCPUs (Intel Xeon).", "r²SCAN+D4 relaxation (20 atoms, 24 k-points, 9 steps): 29 s on 4 vCPUs (Intel Xeon).", "r²SCAN+D4 single point with band energies (20 atoms, 36 k-points, bands at 67 k-points): 14 s on 16 vCPUs (AMD EPYC).", "r²SCAN+D4 single point with band energies, 2 runs (20 atoms, 36 k-points): 16 s (bands at 10 k-points) and 25 s (bands at 26 k-points) on 4 vCPUs (AMD EPYC).", "Together these used 20 vCPU-minutes."]}}